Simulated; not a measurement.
{"film": "amorphous In–Ga oxide (In:Ga = 3:1)", "defect": "one H in an oxygen vacancy", "method": "Plane-wave PAW DFT in VASP 6.6.1, with the potentials In_d, Ga_d_GW, Zn, O and H, at 450 eV, in a periodic amorphous cell of about 72 metal atoms, made self-consistent at the one k-point (¼, ¼, ¼). Each run begins with a rough one in PBEsol, which in a charged cell gives a BRMIX warning, as it starts from neutral atoms. Every run is a single point at a structure that r²SCAN relaxed in our DFT code, in a cell that a learned potential had quenched. A defect's structure is a minimum from a search about one site. It needn't be the lowest there, nor its charge the stable one. The cell has one defect for about 100 O, and a uniform background cancels any charge. Its O are matched to the perfect film's by the least movement, which also names any vacant site, and a distance from the defect is from the nearest of that site and its H. r²SCAN and LAK are meta-GGAs, and HSE06 is a screened hybrid. A quadrupole coupling, as NMR sees it, is C_Q = eQV_zz/h, where V_zz is the largest principal value in size of the electric field gradient at the nucleus, with the atoms at rest and no spin. η is that tensor's asymmetry, from 0 to 1, and near 1 the sign of C_Q means little. Q is 2.85783 for ²H, −25.58 for ¹⁷O, 772 for ¹¹⁵In, 107 for ⁷¹Ga and 122 for ⁶⁷Zn, in mb (Pyykkö, Mol. Phys. 116, 1328, 2018), the last good to 8%. The cores are frozen, so their polarisation is left out. The atoms described are any H, any hydroxyl's O, the nearest metal to any H on metal and, where electrons are trapped, the nearby metal or pair of metals whose spheres gain most s electrons in r²SCAN. Beside an H, those must also match the metals that hold the electrons in our DFT code. If that leaves no O or no metal, the most changed one is added, which is that within 4 Å whose 1s level the defect moves most, up or down. In, Ga and Zn count as bonded to O within 2.65, 2.35 and 2.5 Å, and to H within 2.45, 2.2 and 2.25, and H to O within 1.3.", "film's_making": "The film is modelled by 8 cubic, periodic and stoichiometric cells of 180 atoms, with no surface and no hydrogen of their own. A learned potential cooled each from a melt, at 10 K/ps from 1,900 to 700 K, at no pressure. r²SCAN relaxed the cells to zero pressure, though a cube keeps a shear stress of about 1 GPa, and aged them: it put a vacancy (neutral, and +2) or a proton at each O, or a hydride beside each metal atom, relaxed, undid that and relaxed again, and kept any form that was over 0.04 eV lower with no O–O or metal–metal bond. A wider search can still find lower ones. A sputtered or ALD film isn't made so, and its structure may differ.", "known_errors": "Against PySCF's r²SCAN with all electrons in 11 small molecules, the gradients at In, Ga and Zn were on average 10 to 12% too small with the usual potentials, and 2 to 4% with semicore ones, which free the next s and p shells. With either they were about 4% too small at O, and 3% too large at H. In four cells of amorphous InGaZnO₄, semicore potentials raised In's by 10%, Ga's by 9% and Zn's by 4%. No value here is corrected for that. In five defects' cells with the usual potentials, a cutoff of 600 eV or four k-points moved an element's in r²SCAN by under 1% on average. No larger cell was tried, and no second code has repeated a film.", "lab_check": "Against seven measured couplings of Zn, Ga and O in crystalline oxides and hydroxides, r²SCAN's median miss was 20%, which misses our bar of 15%, LAK's 20% and HSE06's 18%. r²SCAN's were 20 to 26% too small at three Ga, 43% at the one Zn, and up to 17% too large at three O. With semicore potentials, which we tried afterwards, its median miss was 18%. We found none at In or H, or in a film.", "series": "Quadrupole couplings: single H atoms in oxygen vacancies in amorphous In–Ga oxide (In:Ga = 3:1)", "cell": {"name": "cell 1, site 102", "atoms_with_no_defect": "In54 Ga18 O108", "side_Å": 13.27, "film's_density_g/cm³": 6.51}, "charge": "−1", "hydrogen_is": "H on metal", "metals_about_the_vacant_site_in_the_perfect_film": "In2Ga2", "atoms_within_4_Å_of_the_defect_or_described_below,_by_their_numbers_in_this_cell,_xyz_in_Å": "the vacant site: 0.20 -0.11 -0.57; H 179: 0.00 0.00 0.00; Ga 57: 1.00 -0.56 1.21; In 53: -1.90 0.52 -0.12; In 32: 0.60 1.59 -2.23; Ga 61: -0.60 -1.69 -2.33; O 123: 0.58 -2.63 -1.24; O 81: 1.59 2.16 -0.34; O 118: 0.01 -0.21 -3.27; O 111: 0.22 -2.08 1.75; O 158: 2.68 -0.52 0.49; O 92: -2.17 -1.07 -1.54; O 73: -1.16 2.22 -1.28; O 168: -1.69 1.77 1.50; O 169: 1.17 0.59 2.62; O 101: -2.83 -0.98 1.14; Ga 56: 3.17 1.22 -0.01; In 50: -0.61 3.38 0.58; In 48: 3.24 -2.22 -0.73; In 9: -1.69 -2.00 2.62; In 20: -0.59 1.56 3.34; In 17: 0.35 -3.84 0.56; In 6: 3.57 -1.68 -3.36", "about_this_form": ["In r²SCAN this form's highest filled level lies over the conduction edge or within 0.3 eV of it, so in a larger cell the band may take its electrons.", "Its H is bonded as at charge +1, and metals nearby trap the two further electrons. Except in Ga-rich films with no In, such forms nearly always lie over their site's form at +1 in HSE06, even with the Fermi level at the conduction edge.", "The film doesn't go back once this defect is undone, so its changes include a lasting rearrangement."], "nuclei": [{"nucleus": "²H of atom 179", "is": "an H on metal", "neighbours_(and_how_many_O_each_metal_has)": "Ga at 1.67 Å (3 O), In at 1.97 Å (5 O); nearest O at 2.71 and 2.73 Å", "C_Q_MHz": {"r²SCAN": 0.069, "LAK": 0.071, "HSE06": 0.071}, "η": {"r²SCAN": 0.27, "LAK": 0.26, "HSE06": 0.27}}, {"nucleus": "¹⁷O of atom 118", "is": "the most changed O within 4 Å", "neighbours_(and_how_many_O_each_metal_has)": "Ga at 1.86 Å (4 O), In at 2.16 Å (5 O), In at 2.26 Å (6 O)", "from_the_defect_Å": 2.71, "in_the_perfect_film": "Ga at 1.89 Å (5 O), In at 2.11 Å (6 O), In at 2.15 Å (6 O)", "moved_from_there_Å": 0.36, "in_the_perfect_film_in_r²SCAN": {"C_Q_MHz": 3.83, "η": 0.48}, "C_Q_MHz": {"r²SCAN": 3.9, "LAK": 3.67, "HSE06": 4.09}, "η": {"r²SCAN": 0.18, "LAK": 0.16, "HSE06": 0.19}}, {"nucleus": "⁷¹Ga of atom 57", "is": "the nearest metal to an H on metal", "neighbours": "O at 1.79, 1.82 and 1.83 Å; H at 1.67 Å; nearest metal Ga at 3.06 Å", "from_the_defect_Å": 1.67, "in_the_perfect_film": "O at 1.81, 1.85, 1.86 and 1.89 Å; nearest metal Ga at 3.05 Å", "moved_from_there_Å": 0.2, "in_the_perfect_film_in_r²SCAN": {"C_Q_MHz": 19.0, "η": 0.56}, "C_Q_MHz": {"r²SCAN": -17.2, "LAK": -17.2, "HSE06": 18.1}, "η": {"r²SCAN": 1.0, "LAK": 0.99, "HSE06": 1.0}}, {"nucleus": "¹¹⁵In of atom 6", "is": "a metal with a share of the trapped electrons", "neighbours": "O at 2.11, 2.20, 2.24 and 2.31 Å; nearest metal In at 2.71 Å", "from_the_defect_Å": 4.65, "in_the_perfect_film": "O at 2.08, 2.09, 2.11, 2.14 and 2.55 Å; nearest metal In at 3.11 Å", "moved_from_there_Å": 0.37, "s_electrons_gained_in_r²SCAN": 0.16, "in_the_perfect_film_in_r²SCAN": {"C_Q_MHz": -286, "η": 0.56}, "C_Q_MHz": {"r²SCAN": -311, "LAK": -328, "HSE06": -338}, "η": {"r²SCAN": 0.25, "LAK": 0.23, "HSE06": 0.24}}, {"nucleus": "¹¹⁵In of atom 48", "is": "a metal with a share of the trapped electrons", "neighbours": "O at 2.14, 2.17, 2.19 and 2.22 Å; nearest metal In at 2.71 Å", "from_the_defect_Å": 3.7, "in_the_perfect_film": "O at 2.12, 2.14, 2.17, 2.18, 2.18 and 2.23 Å; nearest metal In at 3.11 Å", "moved_from_there_Å": 0.59, "s_electrons_gained_in_r²SCAN": 0.1, "in_the_perfect_film_in_r²SCAN": {"C_Q_MHz": -31, "η": 0.29}, "C_Q_MHz": {"r²SCAN": 227, "LAK": -234, "HSE06": -241}, "η": {"r²SCAN": 0.96, "LAK": 0.96, "HSE06": 0.98}}], "other_atoms_within_4_Å": {"columns": "the atom (and its neighbours), its distance from the defect in Å, C_Q in MHz in the perfect film in r²SCAN, the same here in r²SCAN, LAK and HSE06, and η here in r²SCAN", "rows": ["In 53 (5 O and 1 H, was 6 O) 1.97 173 -158 -157 -167 0.59", "In 32 (5 O, was 6 O) 2.41 289 332 327 347 0.85", "Ga 61 (4 O, was 5 O) 2.50 24.3 -12.2 -12.1 -12.7 0.12", "O 123 (In2Ga, was In3Ga) 2.63 3.60 -3.34 -3.19 -3.53 0.39", "O 81 (In2Ga) 2.67 4.27 4.44 4.18 4.59 0.10", "O 111 (In2Ga) 2.73 5.08 4.82 4.43 5.06 0.44", "O 158 (InGa2) 2.73 4.52 3.97 3.66 4.23 0.42", "O 92 (In3Ga) 2.73 -2.03 -2.58 -2.44 -2.67 0.63", "O 73 (In4) 2.79 0.91 0.89 0.80 0.96 0.35", "O 168 (In4) 2.86 -1.27 -0.94 0.86 -1.04 0.95", "O 169 (In2Ga) 2.93 6.09 5.94 5.48 6.19 0.17", "O 101 (In4) 3.21 1.53 1.53 1.42 1.61 0.79", "Ga 56 (4 O) 3.30 13.6 8.6 8.7 8.7 0.82", "In 50 (5 O) 3.48 222 -237 -235 -250 0.71", "In 9 (6 O) 3.71 -120 173 172 181 0.21", "In 20 (6 O) 3.73 -99 -99 -97 -103 0.18", "In 17 (6 O) 3.89 155 132 128 140 0.51"]}, "run_times": ["r²SCAN ground state, with core levels and field gradients, in VASP, 2 runs (180 atoms): 640 to 823 s each on 16 vCPUs (AMD EPYC, Intel Xeon).", "LAK ground state, with core levels and field gradients, in VASP (180 atoms): 1,158 s on 16 vCPUs (Intel Xeon).", "HSE06 ground state, with core levels and field gradients, in VASP (180 atoms): 3,423 s on 16 vCPUs (AMD EPYC)."]}